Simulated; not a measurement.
{"formula": "K3Li3MgBr8", "space_group": "R-3m", "property": "Bader charges", "method": {"name": "r²SCAN+rVV10, with Bader's analysis of the density", "program": "our DFT code", "known_error": "In our tests on over 100 crystals, our DFT code's and VASP's mean charges of an element differed by 0.01 e in the median, and by about 0.3 e at most, in perchlorates, where our DFT code's match a calculation with all the electrons."}, "notes": ["A Bader charge is not an oxidation state: in a salt it's usually smaller, and in an alloy it also counts how the atoms share the space.", "Our own script averages the atoms' charges, and gives any maximum of the density on a bond between two like atoms of a non-metal or metalloid to those atoms.", "The remaining notes are on the crystal's structure and ground state.", "The gap of a halide in r²SCAN+rVV10 is typically 25 to 35% too narrow, by our tests."], "structure": {"cell": {"a": 8.071, "c": 22.181}, "sites": [["K", "9d", 0.5, 0, 0.5], ["Li", "9e", 0.5, 0, 0], ["Mg", "3a", 0, 0, 0], ["Br", "6c", 0, 0, 0.2656], ["Br", "18h", 0.1625, 0.8375, 0.0665]], "relaxed_in": "r²SCAN+rVV10", "starting_structure": "a calculated one from the Alexandria database"}, "values": {"mean_charges_e": {"K": 0.83, "Li": 0.92, "Mg": 1.72, "Br": -0.87}, "mean_basin_volumes_Å3": {"K": 21.3, "Li": 4.0, "Mg": 6.1, "Br": 40.4}}, "ground_state": {"method": "r²SCAN+rVV10", "program": "our DFT code", "energy_above_hull_meV_per_atom": 39, "magnetic_order": "none"}, "notes_on_the_results": {"notes": ["The basins leave out 3% of the cell, where the density is under 0.001 electrons per bohr³."]}, "run_times": {"this_property": ["Our DFT code, r²SCAN+rVV10 single point with Bader charges (15 atoms, 100 k-points): 34 s on 4 vCPUs (Intel Xeon)."]}}